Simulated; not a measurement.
{"formula": "SrMg2S3", "space_group": "P-3m1", "property": "point defect", "of": {"defect": "Li on Mg's site"}, "method": {"name": "HSE06 supercell at one k-point, with the atoms held where r²SCAN left them after a search in PBEsol, and corrected for its size", "program": "VASP 6.6.1, with our DFT code for the band gap and the permittivities, and pydefect 0.10.1 for the correction", "known_error": "Only two deep acceptors' levels were checked, which were 0.06 and 0.13 eV deeper than measured; it binds localised holes less deeply than our study in r²SCAN, by up to 2 eV in the widest gaps."}, "notes": ["Charges from +1 to −1 were calculated, in a supercell of 54 atoms whose images lie 11.6 Å apart. There, at one mean-value k-point, away from Γ, VASP relaxed nine defect structures with PBEsol, and then, with r²SCAN, the best at each charge that the defect held. A relaxation stops, often at its first step in the second functional, once it is predicted to gain under 4 meV more in the first or 8 meV in the second, and that gain is counted. One that runs out of steps may have up to 50 meV left. The size correction (after Kumagai and Oba) uses a static permittivity of 13.7 to 15.2 by axis.", "This Li has no valence electron left to give once the defect's charge is −1, so at +1 the further holes are on the host's atoms. Only the nearest neighbours are listed, so longer bonds may be left out.", "The remaining notes are on the crystal's structure and ground state.", "The gap in r²SCAN is typically 20 to 30% too narrow, by our tests."], "caution": "Some of these results are doubtful; see the notes after them.", "values": {"host_band_gap_eV": 3.54, "stable_charges": null, "transition_levels": [{"charges": "+1/-1", "above_valence_band_eV": null, "below_conduction_band_eV": null}]}, "structure": {"cell": {"a": 3.875, "c": 9.542}, "sites": [["Sr", "1a", 0, 0, 0], ["Mg", "2d", "1/3", "2/3", 0.3461], ["S", "1b", 0, 0, 0.5], ["S", "2d", "1/3", "2/3", 0.8029]], "relaxed_in": "r²SCAN", "starting_structure": "a calculated one from the Open Quantum Materials Database"}, "ground_state": {"method": "r²SCAN", "program": "our DFT code", "energy_above_hull_meV_per_atom": 76, "magnetic_order": "none"}, "notes_on_the_results": {"notes": ["VASP then ran HSE06 on three of the defect's structures and on the perfect cell, with the atoms held. Those are the states that were stable in r²SCAN or might become so, and the hybrid hasn't tested any other charge. The valence-band top is the perfect cell's highest level, moved by r²SCAN's step from its k-point to the true top, and the gap of 3.5 eV is HSE06's by our DFT code.", "As the Fermi level rises through the gap, the defect's charge seems to go from +1 to −1. (+1/−1) isn't settled: at a charge of 0, the study in r²SCAN, with self-interaction taken out, traps its hole, and the hybrid binds it less than that study does, and by under 0.6 eV if at all, on a structure from that study. Whatever that state's energy, the charges +1 and −1 cross 0.27 eV above the valence-band top and 3.27 eV below the conduction-band bottom, so the acceptor level is at least that deep. The charge of +1 may not be stable at all, since the state at a charge of 0 may lie lower.", "Counting from the valence-band top, the study from r²SCAN's energies, in the same gap, has (0/−1) at 0.49 eV. That study's energy at a charge of 0 isn't plain r²SCAN's, whose self-interaction tends to spread a carrier. The trapped hole's energy is taken from its orbital, as calculated in the same structure without that carrier.", "At a charge of −1, it has 6 S at 2.69 to 2.78 Å, where Mg had 6 S at 2.65 to 2.68 Å. At a charge of +1, it has 5 S at 2.46 to 2.58 Å, where Mg had 6 S at 2.65 to 2.68 Å (of which 1 S is now 3.27 Å away), and lies 0.6 Å off the site, and 2 S atoms have moved 0.9 Å off their sites, and two S have formed a bond of 2.14 Å.", "With self-interaction taken out, the study in r²SCAN traps a hole 0.49 eV from the valence-band top, at a charge of 0. Methods can differ by half an eV or more on such a carrier, even on one structure.", "These further numbers aren't settled. A state at a charge of 0 isn't counted, since a carrier is bound less than in r²SCAN with its self-interaction taken out. If it is counted, then by HSE06's own states, at +1, 0 and −1, the metastable (0/−1) lies 0.09 eV above the valence-band top.", "No starting structure put a second hole into the first one's distortion, so a state with two may lie lower than any here, which would deepen its level or add one.", "HSE06 often makes so wide a gap too narrow, by a few tenths of an eV or, in the widest, by over 2 eV, so levels may lie further from one edge or both than is given, and one just inside the true gap may be missed."]}, "run_times": {"this_property": ["Our DFT code, r²SCAN single point (6 atoms, 72 k-points): 7 s on 4 vCPUs (Intel Xeon).", "Our DFT code, HSE06 single point with band energies (6 atoms, 50 k-points, bands at 2 k-points): 9 s on 16 vCPUs (AMD EPYC).", "Our DFT code, r²SCAN single point with band energies (6 atoms, 144 k-points, bands at 4 k-points): 8 s on 4 vCPUs (Intel Xeon).", "Our DFT code, r²SCAN DFPT Γ-point phonons, permittivity and Born charges with their ground state (6 atoms, 72 k-points, further k-points of its own for the field's response): 21 s on 4 vCPUs (Intel Xeon).", "pydefect, finite-size charge corrections, 17 runs: 2 to 4 s each on 4 vCPUs (AMD EPYC), summing to 51 s.", "Its runs, timed or not, include those on the perfect crystal, and the semilocal search for the defect's structures."]}}